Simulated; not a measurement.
{"formula": "AgIn3As2S2", "space_group": "P-4m2", "property": "surface energy and band edges", "of": {"face": "(1 1 2)", "termination": "S (out of AsS), with In at 0.71 Å, As (out of AsS) at 1.34 Å and AgIn at 1.97 Å beneath it as cut"}, "method": {"name": "r²SCAN+rVV10 on a slab, with HSE06 for the band edges that are marked so", "program": "dft", "known_error": "In our tests on ten faces, ionisation energies were on average 0.4 eV off in HSE06 and 0.8 in r²SCAN, and up to 1.1 and 1.7 too low (MgO), and seven faces' affinities 0.3 and 0.4 eV off on average, and up to 0.9 and 1.2; the surface energy is untested."}, "notes": ["Those differ slightly, which adds to the error of any difference between the runs, and can by itself fail a check.", "The cut isn't flat, but goes round some atoms.", "The cut breaks 5.1 In–As (2.61 Å), 2.5 Ag–S (2.54 Å) and 2.5 In–S (2.52 Å) bonds per nm², for the two new faces together.", "The slab is bare and stoichiometric. A learned potential (PET-OMat) chose its cut and starting positions, from which r²SCAN+rVV10 relaxed it, with its middle held. A reconstruction may have been missed.", "The remaining notes are on the crystal's structure and ground state.", "r²SCAN+rVV10 puts Cu's and Ag's filled d levels too high, so such a compound's gap is typically 0.6 to 1.1 eV too narrow, and can close."], "caution": "Some of these results are doubtful; see the notes after them.", "values": {"surface_energy_J_per_m2": 0.78, "ionisation_energy_eV": 5.7, "electron_affinity_eV": 5.52, "ionisation_energy_hse06_eV": 6.0, "electron_affinity_hse06_eV": 5.32, "gap_at_face_eV": 0.18, "tensile_surface_stress_averaged_over_directions_N_per_m": 0.4, "outer_atoms_move_out_from_slab_middle_A": {"S": -0.39}}, "structure": {"cell": {"a": 4.205, "c": 11.831}, "sites": [["Ag", "1a", 0, 0, 0], ["In", "1d", 0, 0, 0.5], ["In", "2f", 0.5, 0.5, 0.2386], ["As", "2g", 0, 0.5, 0.3689], ["S", "2g", 0, 0.5, 0.8788]], "relaxed_in": "r²SCAN+rVV10", "starting_structure": "a calculated one, made by putting other elements into a structure from the Materials Project or the Crystallography Open Database and relaxing it with the learned potential PET-OMat", "slab": {"atoms": 48, "thickness_A": 15.9, "surface_cell": {"a": 5.95, "b": 13.24, "gamma": 90.0}}}, "ground_state": {"method": "r²SCAN+rVV10", "program": "dft", "energy_above_hull_meV_per_atom": 42, "magnetic_order": "none"}, "notes_on_the_results": {"notes": ["Relaxing moves S atoms by up to 1.1 Å, so the values are of a face that has rearranged, and may no longer end as it was cut."]}, "run_times": {"this_property": ["The learned potential PET-OMat, first guess at the structure, which DFT may not use (8 atoms): 9 s on 4 vCPUs (AMD EPYC).", "The learned potential PET-OMat, screening and relaxations of candidate slabs, 3 runs (at most 128 atoms): from 34 s (1 face) to 5.1 min (14 faces) on 16 vCPUs, summing to 6.7 min.", "r²SCAN+rVV10 relaxation in a fixed cell (16 atoms, 16 k-points, cell with vacuum, 5 steps): 72 s on 4 vCPUs (Intel Xeon Platinum 8124M).", "r²SCAN+rVV10 relaxation in a fixed cell (32 atoms, 16 k-points, cell with vacuum, 4 steps): 5 s on one H100 GPU.", "r²SCAN+rVV10 relaxation in a fixed cell, 4 runs (8 k-points, cell with vacuum): from 62 s (32 atoms, 7 steps) to 2.6 min (64 atoms, 5 steps) on 16 vCPUs (AMD EPYC), summing to 6.1 min.", "r²SCAN+rVV10 single point, 5 runs: from 16 s (16 atoms, 9 k-points, cell with vacuum) to 35 s (32 atoms, 25 k-points, cell with vacuum) on 4 vCPUs (AMD EPYC), summing to 2.1 min.", "r²SCAN+rVV10 single point, 7 runs: from 14 s (8 atoms, 170 k-points) to 93 s (64 atoms, 10 k-points, cell with vacuum) on 16 vCPUs (AMD EPYC), summing to 5.0 min.", "r²SCAN+rVV10 single point with band energies, 3 runs (cell with vacuum): from 30 s (32 atoms, 25 k-points, bands at 17 k-points) to 3.9 min (64 atoms, 10 k-points, bands at 18 k-points) on 16 vCPUs (AMD EPYC), summing to 6.3 min.", "r²SCAN+rVV10 single point with band energies (8 atoms, 147 k-points, bands at 1 k-point): 15 s on 4 vCPUs (Intel Xeon Platinum 8488C).", "HSE06 single point (8 atoms, 147 k-points): 19 s on 16 vCPUs (Intel Xeon 6975P-C).", "HSE06 single point, 4 runs: from 88 s (8 atoms, 147 k-points) to 41 min (32 atoms, 6 k-points, cell with vacuum) on 16 vCPUs, summing to 72 min.", "HSE06 single point with band energies (8 atoms, 147 k-points, bands at 5 k-points): 39 s on 16 vCPUs (AMD EPYC).", "Together these used 26 vCPU-hours and 5 s of an H100.", "These runs were for 3 cuts of its faces together."]}}